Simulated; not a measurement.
{"subject": "Diffusion of one Fe adatom on Re(0001)", "series": ["Adatoms on Re(0001), in which the adatom changes", "Fe adatoms on metals' close-packed faces, in which the substrate's metal changes"], "substrate": "The cell has Re₆₄ and one adatom, in 11.01 × 11.01 Å at 60°, and is 22.2 Å high. It was cut from the hcp crystal (a = 2.752 Å in r²SCAN+rVV10, and r²SCAN+rVV10's c/a of 1.618), with close-packed rows along x, and its lowest 32 atoms are held. The clean slab was relaxed in each semilocal method, also from one random shake, which found nothing lower by over 0.02 eV. No other reconstruction was tried, whatever the real face does.", "method": {"r²SCAN+rVV10": "Plane-wave PAW in the DFT code, with a cutoff of 510 eV (the middle of a smooth one), 3 × 3 k-points centred on Γ, Gaussian smearing of 0.15 eV extrapolated to zero, and a dipole correction. Spin is collinear, with a free moment. Each site and saddle is converged to 0.03 eV/Å on DFT's own forces, and each saddle's DFT curvature along its path is negative or nearly zero, unless a doubt says otherwise. Forces had an SCF tolerance of 1e-6 eV an atom, which is looser than the default. Each energy had the default, and the program's search for lower electronic states.", "PBEsol": "Converged in the same way at its own lattice constant (-0.0%), with a cutoff of 420 eV. Its points began at r²SCAN+rVV10's, and it had no search of its own for other sites or paths.", "RPBE": "Converged in the same way at its own lattice constant (+1.2%), with a cutoff of 420 eV. Its points began at r²SCAN+rVV10's, and it had no search of its own for other sites or paths.", "search": "The learned potential PET-OMat-S v1.0.0, corrected to this case's 12 r²SCAN+rVV10 points, proposed the structures. From 6 unlike places it found 2 sites and traced 2 paths between sites, and 4 exchanges with one surface atom, of which DFT followed the lowest if it came within about 0.6 eV of the hops. Every energy here is DFT's, but which sites a saddle joins, and the stability of each point in other directions, rest on that corrected potential. An exchange that DFT didn't follow can still end far below the adatom's lowest site.", "left_out": "The energies have no zero-point or thermal part, and no spin–orbit coupling. The cell is neutral, and the surface has no defects but those named."}, "known_errors": ["Against 87 measured barriers on flat faces, mostly of metals, r²SCAN+rVV10's median error is 26% (0.08 eV), more often too high than too low, which misses our mark of 20%. Between cases that share an adatom or a substrate and differ by over 0.1 eV, it has the right order in 169 of 186 pairs, with a mean error of 47% of the mean difference. The measurements have errors too, and those of different laboratories sometimes differ severalfold. On the 67 that all three have, the median errors are 25% in r²SCAN+rVV10, 26% in PBEsol and 19% in RPBE.", "Against 26 measured adsorption energies of metal atoms, nearly all on metals, r²SCAN+rVV10's median error is 26% (0.53 eV; always guessing the measured median gives 15%), and it binds too strongly in 21. That misses our mark of 10%.", "A harder search from other starts, begun on another potential, was made for 24 random cases of this sort. It changed none of 31 barriers by over 0.03 eV, and 2 more had a value in only one of the searches. Rearranged structures are only met by chance, and it met one over 0.1 eV below the usual search's lowest in 1 of those cases. In one its lowest site was 1.6 eV (20%) higher.", "In 15 random cases on flat metals, two more layers with a finer k-mesh and more vacuum changed barriers by a mean of 0.01 eV (2% of their mean size) and at most 0.03 eV, and adsorption energies by a mean of 0.04 eV (1% or less of their mean size) and at most 0.14 eV. In 1 case the larger cell gave no barrier. In one more the two cells' lowest sites were unlike structures, 2.8 eV apart.", "In 11 random cases on flat metals, a wider cell changed barriers by a mean of 0.01 eV (3% of their mean size) and at most 0.07 eV, and adsorption energies by a mean of 0.04 eV (1% of their mean size) and at most 0.11 eV. In one more the two cells' lowest sites were unlike structures, 1.1 eV apart."], "meanings": "An adsorption energy is from the clean slab and the free atom, and is negative where the atom binds. A barrier for hopping is the highest saddle on the lowest route that was found from the adatom's lowest site to a copy of it, less that site's energy. A structure counts as rearranged, and not as a site, if an atom of the slab has left its place, or if the adatom lies over 2 Å below where it would touch the slab from above (by covalent radii).", "energies_eV": {"barrier for hopping, in the easiest direction": {"r²SCAN+rVV10": 0.203, "PBEsol": 0.259, "RPBE": 0.216}, "adsorption energy": {"r²SCAN+rVV10": -4.241, "PBEsol": -4.765, "RPBE": -3.661}}, "agreement_between_methods": ["The barrier for hopping spans 0.056 eV among these 3 methods, or 25% of their mean size.", "The adsorption energy spans 1.104 eV among these 3 methods, or 26% of their mean size.", "They agree on the sign of each energy that more than one of them gives."], "rates_per_second": {"about": "At 25, 100, 250 and 400 °C, for crossing one copy of that saddle from the site that its barrier counts from, by transition-state theory with no tunnelling or recrossing. Every method takes r²SCAN+rVV10's prefactors, which treat the adatom alone, on a held slab, as a quantum harmonic oscillator. The prefactors haven't been checked against measurements, and an error of 0.1 eV in a barrier changes a rate 49-fold at 25 °C and 5.6-fold at 400 °C.", "hopping, in the easiest direction": {"prefactor": "2.6e12, 2.6e12, 2.6e12, 2.6e12 (from vibrations of 3.5, 3.5 and 6.5 THz at the site, and 4.6 and 6.6 THz across the saddle)", "r²SCAN+rVV10": "9.8e8, 4.8e9, 2.9e10, 8.0e10", "PBEsol": "1.1e8, 8.4e8, 8.4e9, 3.0e10", "RPBE": "5.9e8, 3.2e9, 2.2e10, 6.4e10", "fastest_over_slowest": "8.8, 5.7, 3.5, 2.6"}}, "routes_in_r²SCAN+rVV10": {"barrier for hopping, in the easiest direction": "Routes of this height span the whole plane. On the corrected potential one of them has 2 moves, of 1.6 and 1.6 Å, and advances by (-1.4, -2.4) Å."}, "sites_and_saddles_in_r²SCAN+rVV10": {"lowest site": {"place": "an hcp hollow (above an atom of the second layer)", "nearest_neighbours_A": "3 Re at 2.48", "height_over_the_clean_slab's_outermost_atom_A": 1.91, "most_displaced_atom_of_the_slab": "Re, by 0.06 Å", "adatom's_Bader_charge_e": 0.25, "adatom's_Hirshfeld_moment_muB": 3.15, "cell's_moment_muB": 3.68, "change_in_the_work_function_eV": -0.45, "atoms_around_the_adatom_A": "Fe 0.00 0.00 0.00; Re 1.41 -0.82 -1.87; Re 0.00 1.63 -1.87; Re -1.41 -0.82 -1.87; Re 2.74 1.58 -1.90; Re 0.00 -3.17 -1.90; Re -2.75 1.58 -1.90; Re 0.00 0.00 -3.96"}, "saddle of the hop": {"energy_over_the_lowest_site_eV": 0.203, "place": "a bridge", "nearest_neighbours_A": "2 Re at 2.41", "height_over_the_clean_slab's_outermost_atom_A": 1.94, "most_displaced_atom_of_the_slab": "Re, by 0.08 Å", "adatom's_Bader_charge_e": 0.27, "adatom's_Hirshfeld_moment_muB": 3.24, "cell's_moment_muB": 3.95, "change_in_the_work_function_eV": -0.47, "adatom's_rough_share_of_the_motion_along_the_path": 0.95, "atoms_around_the_adatom_A": "Fe 0.00 0.00 0.00; Re -0.77 1.23 -1.92; Re 0.68 -1.28 -1.92; Re 2.00 1.15 -1.87; Re -2.08 -1.20 -1.89; Re -0.73 -0.42 -4.00; Re 0.65 3.56 -1.94; Re 3.41 -1.21 -1.94; Re -3.48 1.17 -1.94; Re -0.73 -3.60 -1.94"}, "other site 1": {"energy_over_the_lowest_site_eV": 0.063, "place": "an fcc hollow (above no atom of the second layer)", "nearest_neighbours_A": "3 Re at 2.50", "height_over_the_clean_slab's_outermost_atom_A": 1.94, "most_displaced_atom_of_the_slab": "Re, by 0.07 Å", "adatom's_Bader_charge_e": 0.27, "adatom's_Hirshfeld_moment_muB": 3.33, "cell's_moment_muB": 4.16, "change_in_the_work_function_eV": -0.47, "atoms_around_the_adatom_A": "Fe 0.00 0.00 0.00; Re 0.00 -1.63 -1.89; Re 1.41 0.82 -1.89; Re -1.41 0.82 -1.89; Re 2.75 -1.59 -1.94; Re -2.75 -1.58 -1.94; Re 0.00 3.18 -1.94"}}, "clean_surface": {"work_function_eV": {"r²SCAN+rVV10": 5.11, "PBEsol": 5.07, "RPBE": 4.8}, "top_layer's_d_band_centre_from_the_Fermi_level_eV": {"r²SCAN+rVV10": {"Re": -0.39}}}, "free_atom": {"moment_muB": {"r²SCAN+rVV10": 4.0, "PBEsol": 4.0, "RPBE": 4.0}}, "run_times": ["r²SCAN+rVV10 relaxation of a bulk metal in the DFT code (2 atoms): 15 s on 8 vCPUs (AMD EPYC).", "r²SCAN+rVV10 relaxation of a clean slab (64 atoms): 492 s on 16 vCPUs (AMD EPYC).", "search for sites and paths on the learned potential PET-OMat-S v1.0.0 (65 atoms): 74 s on 8 vCPUs (Intel Xeon).", "r²SCAN+rVV10 single points that steer the search in the DFT code, 3 runs (65 atoms): 15 to 17 s each on one H100.", "search for sites and paths on the learned potential PET-OMat-S v1.0.0, corrected to the DFT points so far, 2 runs (65 atoms): 116 to 144 s each on 8 vCPUs (AMD EPYC, Intel Xeon).", "r²SCAN+rVV10 points that settle a minimum, and its search for lower states, in the DFT code, 2 runs (65 atoms): 34 to 40 s each on one H100.", "r²SCAN+rVV10 points that settle a saddle, and its search for lower states, in the DFT code (65 atoms): 54 s on one H100.", "r²SCAN+rVV10 single point of a clean slab, with the search for lower states, in the DFT code (64 atoms): 801 s on 16 vCPUs (Intel Xeon 6975P-C).", "r²SCAN+rVV10 states of a free atom in the DFT code (1 atoms): 74 s on 8 vCPUs (AMD EPYC).", "r²SCAN+rVV10 single points for the adatom's vibrations in the DFT code, 2 runs (65 atoms): 41 to 61 s each on one H100.", "PBEsol relaxation of a bulk metal in the DFT code (2 atoms): 9 s on 8 vCPUs (AMD EPYC).", "PBEsol relaxation of a clean slab, 2 runs (64 atoms): 19 to 189 s each on 16 vCPUs (AMD EPYC).", "PBEsol single point of a clean slab, with the search for lower states, in the DFT code (64 atoms): 184 s on 16 vCPUs (AMD EPYC).", "PBEsol states of a free atom in the DFT code (1 atoms): 20 s on 8 vCPUs (AMD EPYC).", "PBEsol points that settle a minimum, and its search for lower states, in the DFT code, 2 runs (65 atoms): 28 to 30 s each on one H100.", "PBEsol points that settle a saddle, and its search for lower states, in the DFT code (65 atoms): 39 s on one H100.", "RPBE relaxation of a bulk metal in the DFT code (2 atoms): 8 s on 8 vCPUs (AMD EPYC).", "RPBE relaxation of a clean slab, 2 runs (64 atoms): 14 to 177 s each on 16 vCPUs (AMD EPYC).", "RPBE single point of a clean slab, with the search for lower states, in the DFT code (64 atoms): 188 s on 16 vCPUs (AMD EPYC).", "RPBE states of a free atom in the DFT code (1 atoms): 76 s on 8 vCPUs (AMD EPYC).", "RPBE points that settle a minimum, and its search for lower states, in the DFT code, 2 runs (65 atoms): 31 to 32 s each on one H100.", "RPBE points that settle a saddle, and its search for lower states, in the DFT code (65 atoms): 31 s on one H100."]}